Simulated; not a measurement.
{"formula": "YB2", "space_group": "P6/mmm", "property": "dilute substitutional solute", "of": {"solute": "Si"}, "method": {"name": "r²SCAN supercell, relaxed in a fixed cell and corrected for its strain", "program": "our DFT code", "known_error": "In pure non-magnetic metals, plain r²SCAN missed 22 measured heats of solution by 0.13 eV on average and up to 0.5, 32 changes of volume by 0.6 Å³ and up to 3.8, with transition metals' the worst, and 18 bindings with a vacancy by 0.07 eV and up to 0.2, and all three heats at saturation were 0.3 to 0.7 eV too high; no compound was checked."}, "notes": ["One atom of Si took the place of one of B or Y in a supercell of 54 atoms that repeats every 9.6 Å, and the atoms were relaxed in the fixed cell. Each of two unlike sites was calculated.", "Only the kinds of vacancy beside the solute were calculated, and the host's commonest may be another."], "caution": "Some of these results are doubtful; see the notes after them.", "values": {"replaces": "B", "heat_of_solution_from_its_element_eV": -1.02, "chemical_potential_of_the_replaced_atom_for_that_heat_from_its_element_eV": -0.94, "heat_of_solution_at_saturation_eV": 0.98, "change_of_volume_Å3_per_solute_atom": 9.1, "strongest_binding_with_a_neighbouring_vacancy_eV": -0.13, "that_vacancy_is_of": "B"}, "structure": {"cell": {"a": 3.299, "c": 3.866}, "sites": [["Y", "1a", 0, 0, 0], ["B", "2d", "1/3", "2/3", 0.5]], "relaxed_in": "r²SCAN", "starting_structure": "a measured one from the Crystallography Open Database"}, "ground_state": {"method": "r²SCAN", "program": "our DFT code", "energy_above_hull_meV_per_atom": 0, "magnetic_order": "none"}, "repeats": [{"of": "a solute", "report": ["Si as a solute, by VASP in r²SCAN, with the atoms where our DFT code left them, and our DFT code's values in brackets: its heat of solution is −1.01 eV (−1.02), its heat at saturation is 0.99 eV (0.98), it changes the volume by 9.1 Å³ (9.1) and its binding energy with the vacancy is −0.13 eV (−0.13).", "Only the sites that gave those values were repeated. The repeat keeps the first calculation's atoms and supercell, so it doesn't show whether a lower form was missed, or test the supercell's size. It takes the first calculation's corrections for finer k-points and for the cell's swelling, its bulk modulus, and its chemical potentials as counted from the elements."], "run_times": {"this_calculation": ["Our DFT code, r²SCAN single point (3 atoms, 486 k-points): 4 s on 4 vCPUs (AMD EPYC)."]}}], "notes_on_the_results": {"notes": ["Its heat of solution on B is −1.02 eV, counted from Si (space group Fd-3m), so dissolving it gives off heat. That is for the growth of the host that favours the solute most, with a chemical potential, counted from the element at 0 K, of −0.94 eV for B, in equilibrium with elemental Y. The heat would be 3.32 eV on Y, in the growth that favours each. So those differences needn't be site preferences. The Si prefers the site of B to that of Y by 4.41 eV where the host is grown poorest in B, and the site of B to that of Y by 4.30 eV where it is poorest in Y. At saturation the heat on B is 0.98 eV, with chemical potentials, counted from the elements at 0 K, of −1.96 eV for Si and −0.90 eV for B, in equilibrium with solid Y₂B₅ (structure by analogy) and solid Y₅Si₃ from the Materials Project. That heat depends on how stable solid Y₂B₅ really is, for which only a predicted structure was used. The higher the heat at saturation, the less dissolves.", "With the Si on B, relaxing moves the nearest atoms: 3 B by 0.14 Å outwards. The Si stays on the site, and as nearest neighbours has 3 B at 2.05 Å. By the cell's stress and the host's bulk modulus, each atom of Si would swell the crystal by 9.1 Å³, or 75% of a mean atom's volume. For the fixed cell's strain, 0.04 eV has been taken off its energy there. For a large misfit, larger cells changed the heats by up to 0.2 eV in our three tests, and may change them by more. This state has no moments, and no run started with one on the solute.", "On Y the Si would change the volume by −7.3 Å³, ends 0.80 Å off the site, and has 6 B at 2.26 Å.", "Its binding energy with a vacancy of B at 1.90 Å is −0.13 eV, so they repel. There the Si, which is on B, moves 0.03 Å towards the empty site. That is counted from the solute and the vacancy in cells of their own, with every cell corrected for its strain.", "No site between the atoms was calculated. Each cell was relaxed again after the Si, or a lone vacancy's neighbour, had been pushed 0.3 Å off its place, so that no symmetry could hold it. That lowered the cell's energy by 0.52 eV for the lone Si on Y, and the results above are for that form. A lower form may still have been missed. Zero-point motion and the entropy of vibrations are left out."]}, "run_times": {"this_property": ["Our DFT code, r²SCAN single point, 3 runs (3 atoms, 3,888 k-points): 7 to 8 s each on 4 vCPUs (AMD EPYC), summing to 23 s.", "Our DFT code, r²SCAN single point, 5 runs (6×6×6 k-mesh): from 21 s (54 atoms) to 73 s (53 atoms) on 16 vCPUs (AMD EPYC), summing to 4.2 min.", "Our DFT code, r²SCAN relaxation in a fixed cell, 13 runs (3×3×3 k-mesh): from 11 s (54 atoms, 4 steps) to 32 s (54 atoms, 7 steps) on 16 vCPUs (AMD EPYC), summing to 4.9 min.", "Its runs, timed or not, include those on the perfect crystal, but not any shared ones behind its elements' energies and its competing phases."]}}